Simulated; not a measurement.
{"formula": "LaNi4CuGa2", "space_group": "R-3m", "property": "orbital make-up of the electronic states", "method": {"name": "r²SCAN, with Löwdin's projections of the states", "program": "our DFT code", "known_error": "In our tests on 61 crystals, our DFT code and VASP agreed within 0.05 eV on a centre and 1 point on a share nine times in ten, but another choice of orbitals often changes a share by 10 to 60% of itself, and typically moves a centre by 0.1 eV, or by 0.3 for an early metal's d and 0.7 for a metal's p."}, "notes": ["Our DFT code projects the states on free atoms' orbitals, made orthogonal by Löwdin's method, and our own script averages over energy, so counts and shares are approximate.", "A shell's centre is the mean energy of the middle 80% of its filled states, over all its element's atoms, and its marks are the means around their 10% and 90% points. Its count includes its share of the bonds, so a formally empty shell has one too.", "Energies are from the Fermi level, and states are counted down to −12 eV, or −17 for La 5d, Ga 4s and Ga 4p. A shell may have gaps between its marks, so its centre is a mean and needn't be a level. Weight in a distant band can pull a mark far out, and the centre too.", "Densities of states are of both spins, and are converged to about 5%, except beside narrow peaks and in dips. Those at the Fermi level are averaged over about 0.1 eV, so beside a steep edge they take in its tail.", "The rest of the states lies in shells that aren't named, such as most elements' outer s, or in no orbital, as between the atoms. Most metals' empty p shells aren't projected on, so their neighbours' counts and shares take in part of that weight.", "The d shell of La is wide enough to take in part of the neighbours' states, so its weight in the filled states and at the Fermi level can be too high.", "The f shell of La is empty in the free atom, so its count is mixed in from other states, and its weight in the filled states and at the Fermi level depends much on the projection."], "structure": {"cell": {"a": 3.996, "c": 25.419}, "sites": [["La", "3a", 0, 0, 0], ["Ni", "6c", 0, 0, 0.132], ["Ni", "6c", 0, 0, 0.4083], ["Cu", "3b", 0, 0, 0.5], ["Ga", "6c", 0, 0, 0.2318]], "relaxed_in": "r²SCAN", "starting_structure": "a calculated one from the Alexandria database"}, "values": {"filled_shells": {"La 5d": {"electrons_per_atom": 2.3, "centre_eV": -1.98, "lower_mark_eV": -5.6, "upper_mark_eV": -0.3}, "La 4f": {"electrons_per_atom": 0.2, "centre_eV": -1.38, "lower_mark_eV": -3.4, "upper_mark_eV": -0.2}, "Ni 3d": {"electrons_per_atom": 8.9, "centre_eV": -1.84, "lower_mark_eV": -3.5, "upper_mark_eV": -0.9}, "Cu 3d": {"electrons_per_atom": 9.7, "centre_eV": -3.15, "lower_mark_eV": -4.4, "upper_mark_eV": -1.4}, "Ga 4s": {"electrons_per_atom": 1.3, "centre_eV": -7.26, "lower_mark_eV": -9.1, "upper_mark_eV": -3.0}, "Ga 4p": {"electrons_per_atom": 2.6, "centre_eV": -3.5, "lower_mark_eV": -6.5, "upper_mark_eV": -0.8}}, "states_at_the_fermi_level_per_eV_per_atom": 0.45, "mean_states_per_eV_per_atom_in_ranges_from_the_fermi_level": {"−1.5 to 0 eV": 1.4, "−0.3 to 0 eV": 0.57, "0 to 0.3 eV": 0.47, "0 to 1.5 eV": 0.51}, "shares_at_the_fermi_level_percent": {"Ni 3d": 44, "La 5d": 16, "Ga 4p": 16, "Cu 3d": 4, "Ga 4s": 3, "La 4f": 2, "the rest": 15}, "states_at_the_fermi_level_per_eV_per_atom_of_its_element": {"La 5d": 0.59, "La 4f": 0.081, "Ni 3d": 0.4, "Cu 3d": 0.13, "Ga 4s": 0.049, "Ga 4p": 0.29}}, "ground_state": {"method": "r²SCAN", "program": "our DFT code", "energy_above_hull_meV_per_atom": 66, "magnetic_order": "none"}, "notes_on_the_results": {"notes": ["Within 1.5 eV of the Fermi level the density of states, per eV and atom and averaged over about 0.1 eV, is highest (3.16) at −1.45 eV. It stays above half of that from −2.03 to −0.88 eV, which reaches beyond those 1.5 eV. Within 1.5 eV of the Fermi level it is lowest (0.40) at the upper end of that range."]}, "run_times": {"this_property": ["Our DFT code, r²SCAN single point with density of states (8 atoms, 10×10×10 k-mesh, 19×19×19 k-mesh for the density of states): 35 s on 16 vCPUs (AMD EPYC)."]}}